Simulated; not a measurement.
{"series": "Quadrupole couplings: oxygen vacancies in amorphous In–Ga–Zn oxide (In:Ga:Zn = 1:3:6)", "what_changes": "the site", "about": "These values are gathered from the members' own records, and the series may have further members that aren't given here. A pair of members is compared in the methods that have both. The methods disagree on it if two put it in opposite orders, each by more than any stated margin, and it's otherwise too close to tell if one is within that margin. Signs are counted likewise. A percentage is null where the mean size is within the margin. Agreement between methods doesn't show that they're right.", "quantities": [{"quantity": "the size of ⁷¹Ga's C_Q at a metal with a share of the trapped electrons at charge 0, in MHz", "methods_and_checks": ["Plane-wave PAW DFT in VASP 6.6.1, with the potentials In_d, Ga_d_GW, Zn, O and H, at 450 eV, in a periodic amorphous cell of about 72 metal atoms, made self-consistent at the one k-point (¼, ¼, ¼). Each run begins with a rough one in PBEsol, which in a charged cell gives a BRMIX warning, as it starts from neutral atoms. Every run is a single point at a structure that r²SCAN relaxed in our DFT code, in a cell that a learned potential had quenched. A defect's structure is a minimum from a search about one site. It needn't be the lowest there, nor its charge the stable one. Its O are matched to the perfect film's by the least movement, which also names any vacant site, and a distance from the defect is from the nearest of that site and its H. r²SCAN and LAK are meta-GGAs, and HSE06 is a screened hybrid. A quadrupole coupling, as NMR sees it, is C_Q = eQV_zz/h, where V_zz is the largest principal value in size of the electric field gradient at the nucleus, with the atoms at rest and no spin. η is that tensor's asymmetry, from 0 to 1, and near 1 the sign of C_Q means little. Q is 2.85783 for ²H, −25.58 for ¹⁷O, 772 for ¹¹⁵In, 107 for ⁷¹Ga and 122 for ⁶⁷Zn, in mb (Pyykkö, Mol. Phys. 116, 1328, 2018), the last good to 8%. The cores are frozen, so their polarisation is left out. The atoms described are any H, any hydroxyl's O, the nearest metal to any H on metal and, where electrons are trapped, the nearby metal or pair of metals whose spheres gain most s electrons in r²SCAN. Beside an H, those must also match the metals that hold the electrons in our DFT code. If that leaves no O or no metal, the most changed one is added, which is that within 4 Å whose 1s level the defect moves most, up or down. Against PySCF's r²SCAN with all electrons in 11 small molecules, the gradients at In, Ga and Zn were on average 10 to 12% too small with the usual potentials, and 2 to 4% with semicore ones, which free the next s and p shells. With either they were about 4% too small at O, and 3% too large at H. In four cells of amorphous InGaZnO₄, semicore potentials raised In's by 10%, Ga's by 9% and Zn's by 4%. No value here is corrected for that. In five defects' cells with the usual potentials, a cutoff of 600 eV or four k-points moved an element's in r²SCAN by under 1% on average. No larger cell was tried, and no second code has repeated a film. Against seven measured couplings of Zn, Ga and O in crystalline oxides and hydroxides, r²SCAN's median miss was 20%, which misses our bar of 15%, LAK's 20% and HSE06's 18%. r²SCAN's were 20 to 26% too small at three Ga, 43% at the one Zn, and up to 17% too large at three O. With semicore potentials, which we tried afterwards, its median miss was 18%. We found none at In or H, or in a film."], "members": [{"member": "cell 1, site 138, Ga 15 (3 O)", "r²SCAN": 15.4, "LAK": 15.7, "HSE06": 16.2}, {"member": "cell 1, site 138, Ga 25 (3 O)", "r²SCAN": 5.6, "LAK": 5.3, "HSE06": 5.7}, {"member": "cell 1, site 139, Ga 9 (3 O)", "r²SCAN": 16.5, "LAK": 17.1, "HSE06": 16.9}, {"member": "cell 1, site 88, Ga 26 (3 O)", "r²SCAN": 23.7, "LAK": 25.0, "HSE06": 25.2}, {"member": "cell 1, site 88, Ga 8 (3 O)", "r²SCAN": 18.6, "LAK": 19.3, "HSE06": 19.4}, {"member": "cell 2, site 124, Ga 23 (3 O)", "r²SCAN": 21.5, "LAK": 23.0, "HSE06": 22.7}, {"member": "cell 2, site 127, Ga 27 (3 O)", "r²SCAN": 16.4, "LAK": 17.2, "HSE06": 17.1}, {"r²SCAN": 22.8, "LAK": 24.2, "HSE06": 24.0}, {"member": "cell 2, site 80, Ga 7 (3 O)", "r²SCAN": 18.5, "LAK": 19.0, "HSE06": 19.0}, {"LAK": 19.1, "HSE06": 19.2}, {"member": "cell 3, site 132, Ga 10 (3 O)", "note": "Its form leaves a lasting rearrangement of the film.", "r²SCAN": 21.9, "LAK": 23.0, "HSE06": 22.7}, {"member": "cell 3, site 132, Ga 27 (3 O)", "note": "Its form leaves a lasting rearrangement of the film.", "r²SCAN": 17.6, "LAK": 18.4, "HSE06": 18.3}, {"member": "cell 4, site 108, Ga 12 (3 O)", "note": "Its form lies over another that a wider search found at its site.", "r²SCAN": 24.2, "LAK": 24.8, "HSE06": 25.1}, {"member": "cell 4, site 108, Ga 20 (3 O)", "note": "Its form lies over another that a wider search found at its site.", "r²SCAN": 8.9, "LAK": 9.6, "HSE06": 9.4}, {"member": "cell 4, site 108, from a later search, Ga 12 (3 O)", "r²SCAN": 29.7, "LAK": 30.0, "HSE06": 30.9}, {"member": "cell 4, site 108, from a later search, Ga 20 (3 O)", "r²SCAN": 10.4, "LAK": 10.5, "HSE06": 10.6}, {"member": "cell 4, site 70, Ga 22 (3 O)", "note": "Its form leaves a lasting rearrangement of the film.", "r²SCAN": 31.1, "LAK": 32.0, "HSE06": 32.9}, {"LAK": 19.3, "HSE06": 19.1}, {"member": "cell 5, site 107, Ga 13 (3 O)", "r²SCAN": 21.5, "LAK": 22.7, "HSE06": 22.5}, {"member": "cell 5, site 107, Ga 25 (3 O)", "r²SCAN": 26.8, "LAK": 27.7, "HSE06": 27.8}, {"member": "cell 6, site 124, Ga 7 (3 O)", "r²SCAN": 24.8, "LAK": 26.4, "HSE06": 26.0}, {"member": "cell 6, site 73, Ga 16 (3 O)", "r²SCAN": 23.0, "HSE06": 24.0}, {"member": "cell 7, site 102, Ga 24 (3 O)", "r²SCAN": 15.0, "LAK": 14.9, "HSE06": 15.0}, {"r²SCAN": 14.7, "LAK": 14.6, "HSE06": 15.2}, {"member": "cell 8, site 103, Ga 16 (3 O)", "r²SCAN": 15.4, "LAK": 16.3, "HSE06": 16.2}, {"member": "cell 8, site 103, Ga 19 (3 O)", "r²SCAN": 21.3, "LAK": 22.5, "HSE06": 22.5}, {"note": "Its form leaves a lasting rearrangement of the film.", "LAK": 20.3, "HSE06": 20.0}, {"member": "cell 8, site 132, Ga 14 (3 O)", "r²SCAN": 5.7, "LAK": 6.6, "HSE06": 5.9}, {"member": "cell 8, site 78, Ga 13 (3 O)", "r²SCAN": 11.2, "LAK": 12.4, "HSE06": 12.0}]}, {"quantity": "the size of ⁷¹Ga's C_Q at the most changed metal within 4 Å at charge +2, in MHz", "methods_and_checks": ["Plane-wave PAW DFT in VASP 6.6.1, with the potentials In_d, Ga_d_GW, Zn, O and H, at 450 eV, in a periodic amorphous cell of about 72 metal atoms, made self-consistent at the one k-point (¼, ¼, ¼). Each run begins with a rough one in PBEsol, which in a charged cell gives a BRMIX warning, as it starts from neutral atoms. Every run is a single point at a structure that r²SCAN relaxed in our DFT code, in a cell that a learned potential had quenched. A defect's structure is a minimum from a search about one site. It needn't be the lowest there, nor its charge the stable one. Its O are matched to the perfect film's by the least movement, which also names any vacant site, and a distance from the defect is from the nearest of that site and its H. r²SCAN and LAK are meta-GGAs, and HSE06 is a screened hybrid. A quadrupole coupling, as NMR sees it, is C_Q = eQV_zz/h, where V_zz is the largest principal value in size of the electric field gradient at the nucleus, with the atoms at rest and no spin. η is that tensor's asymmetry, from 0 to 1, and near 1 the sign of C_Q means little. Q is 2.85783 for ²H, −25.58 for ¹⁷O, 772 for ¹¹⁵In, 107 for ⁷¹Ga and 122 for ⁶⁷Zn, in mb (Pyykkö, Mol. Phys. 116, 1328, 2018), the last good to 8%. The cores are frozen, so their polarisation is left out. The atoms described are any H, any hydroxyl's O, the nearest metal to any H on metal and, where electrons are trapped, the nearby metal or pair of metals whose spheres gain most s electrons in r²SCAN. Beside an H, those must also match the metals that hold the electrons in our DFT code. If that leaves no O or no metal, the most changed one is added, which is that within 4 Å whose 1s level the defect moves most, up or down. Against PySCF's r²SCAN with all electrons in 11 small molecules, the gradients at In, Ga and Zn were on average 10 to 12% too small with the usual potentials, and 2 to 4% with semicore ones, which free the next s and p shells. With either they were about 4% too small at O, and 3% too large at H. In four cells of amorphous InGaZnO₄, semicore potentials raised In's by 10%, Ga's by 9% and Zn's by 4%. No value here is corrected for that. In five defects' cells with the usual potentials, a cutoff of 600 eV or four k-points moved an element's in r²SCAN by under 1% on average. No larger cell was tried, and no second code has repeated a film. Against seven measured couplings of Zn, Ga and O in crystalline oxides and hydroxides, r²SCAN's median miss was 20%, which misses our bar of 15%, LAK's 20% and HSE06's 18%. r²SCAN's were 20 to 26% too small at three Ga, 43% at the one Zn, and up to 17% too large at three O. With semicore potentials, which we tried afterwards, its median miss was 18%. We found none at In or H, or in a film."], "members": [{"member": "cell 1, site 138, Ga 15 (3 O)", "note": "Its form lies over another that a wider search found at its site.", "r²SCAN": 66.4, "LAK": 66.3, "HSE06": 69.3}, {"member": "cell 4, site 70, Ga 22 (4 O)", "note": "Its form lies over another that a wider search found at its site.", "r²SCAN": 29.5, "LAK": 29.6, "HSE06": 30.8}, {"member": "cell 4, site 70, from a later search, Ga 22 (4 O)", "note": "Its form leaves a lasting rearrangement of the film.", "r²SCAN": 29.2, "LAK": 29.2, "HSE06": 30.4}, {"note": "Its form leaves a lasting rearrangement of the film. Its form lies over another that a wider search found at its site."}, {"member": "cell 5, site 107, Ga 13 (4 O)", "note": "Its form leaves a lasting rearrangement of the film.", "r²SCAN": 28.9, "LAK": 28.8, "HSE06": 30.2}, {"member": "cell 6, site 124, Ga 26 (4 O)", "note": "Its form leaves a lasting rearrangement of the film.", "r²SCAN": 15.9, "LAK": 15.9, "HSE06": 16.5}, {"member": "cell 8, site 78, Ga 13 (4 O)", "r²SCAN": 20.5, "LAK": 20.5, "HSE06": 21.2}]}, {"quantity": "the size of ¹⁷O's C_Q at the most changed O within 4 Å at charge 0, in MHz", "methods_and_checks": ["Plane-wave PAW DFT in VASP 6.6.1, with the potentials In_d, Ga_d_GW, Zn, O and H, at 450 eV, in a periodic amorphous cell of about 72 metal atoms, made self-consistent at the one k-point (¼, ¼, ¼). Each run begins with a rough one in PBEsol, which in a charged cell gives a BRMIX warning, as it starts from neutral atoms. Every run is a single point at a structure that r²SCAN relaxed in our DFT code, in a cell that a learned potential had quenched. A defect's structure is a minimum from a search about one site. It needn't be the lowest there, nor its charge the stable one. Its O are matched to the perfect film's by the least movement, which also names any vacant site, and a distance from the defect is from the nearest of that site and its H. r²SCAN and LAK are meta-GGAs, and HSE06 is a screened hybrid. A quadrupole coupling, as NMR sees it, is C_Q = eQV_zz/h, where V_zz is the largest principal value in size of the electric field gradient at the nucleus, with the atoms at rest and no spin. η is that tensor's asymmetry, from 0 to 1, and near 1 the sign of C_Q means little. Q is 2.85783 for ²H, −25.58 for ¹⁷O, 772 for ¹¹⁵In, 107 for ⁷¹Ga and 122 for ⁶⁷Zn, in mb (Pyykkö, Mol. Phys. 116, 1328, 2018), the last good to 8%. The cores are frozen, so their polarisation is left out. The atoms described are any H, any hydroxyl's O, the nearest metal to any H on metal and, where electrons are trapped, the nearby metal or pair of metals whose spheres gain most s electrons in r²SCAN. Beside an H, those must also match the metals that hold the electrons in our DFT code. If that leaves no O or no metal, the most changed one is added, which is that within 4 Å whose 1s level the defect moves most, up or down. Against PySCF's r²SCAN with all electrons in 11 small molecules, the gradients at In, Ga and Zn were on average 10 to 12% too small with the usual potentials, and 2 to 4% with semicore ones, which free the next s and p shells. With either they were about 4% too small at O, and 3% too large at H. In four cells of amorphous InGaZnO₄, semicore potentials raised In's by 10%, Ga's by 9% and Zn's by 4%. No value here is corrected for that. In five defects' cells with the usual potentials, a cutoff of 600 eV or four k-points moved an element's in r²SCAN by under 1% on average. No larger cell was tried, and no second code has repeated a film. Against seven measured couplings of Zn, Ga and O in crystalline oxides and hydroxides, r²SCAN's median miss was 20%, which misses our bar of 15%, LAK's 20% and HSE06's 18%. r²SCAN's were 20 to 26% too small at three Ga, 43% at the one Zn, and up to 17% too large at three O. With semicore potentials, which we tried afterwards, its median miss was 18%. We found none at In or H, or in a film."], "members": [{"member": "cell 1, site 138, O 79 (Zn4)", "r²SCAN": 2.11, "LAK": 2.02, "HSE06": 2.21}, {"member": "cell 1, site 139, O 145 (Zn3)", "r²SCAN": 4.44, "LAK": 4.16, "HSE06": 4.57}, {"member": "cell 1, site 88, O 93 (Ga2Zn2)", "r²SCAN": 3.31, "LAK": 3.12, "HSE06": 3.48}, {"member": "cell 1, site 99, O 96 (GaZn3)", "r²SCAN": 3.23, "LAK": 3.03, "HSE06": 3.37}, {"member": "cell 2, site 124, O 92 (Ga2Zn)", "r²SCAN": 5.12, "LAK": 4.79, "HSE06": 5.34}, {"member": "cell 2, site 127, O 75 (GaZn3)", "r²SCAN": 3.13, "LAK": 2.99, "HSE06": 3.22}, {"r²SCAN": 2.68, "HSE06": 2.8}, {"member": "cell 2, site 80, O 77 (InZn2)", "r²SCAN": 5.76, "LAK": 5.37, "HSE06": 5.97}, {"r²SCAN": 4.75, "LAK": 4.54, "HSE06": 4.97}, {"r²SCAN": 3.7, "LAK": 3.53, "HSE06": 3.79}, {"r²SCAN": 3.02, "LAK": 2.68, "HSE06": 3.21}, {"member": "cell 3, site 132, O 122 (Ga2Zn)", "note": "Its form leaves a lasting rearrangement of the film.", "r²SCAN": 5.7, "LAK": 5.33, "HSE06": 5.86}, {"member": "cell 4, site 107, O 130 (InZn3)", "note": "Its form leaves a lasting rearrangement of the film.", "r²SCAN": 4.21, "LAK": 3.98, "HSE06": 4.37}, {"member": "cell 4, site 108, O 97 (InZn2)", "note": "Its form lies over another that a wider search found at its site.", "r²SCAN": 5.4, "LAK": 5.19, "HSE06": 5.54}, {"member": "cell 4, site 108, from a later search, O 126 (InGaZn)", "r²SCAN": 4.55, "LAK": 4.3, "HSE06": 4.77}, {"member": "cell 4, site 70, O 108 (Ga2Zn)", "note": "Its form leaves a lasting rearrangement of the film.", "r²SCAN": 4.38, "LAK": 4.11, "HSE06": 4.56}, {"member": "cell 4, site 91, O 89 (InGaZn2)", "note": "Its form is shallow in r²SCAN, and may ionise in a larger cell.", "r²SCAN": 1.81, "LAK": 1.78, "HSE06": 1.77}, {"note": "Its form is shallow in r²SCAN, and may ionise in a larger cell.", "r²SCAN": 2.6, "LAK": 2.44, "HSE06": 2.61}, {"r²SCAN": 1.45, "LAK": 1.3, "HSE06": 1.67}, {"member": "cell 5, site 107, O 122 (GaZn2)", "r²SCAN": 4.9, "LAK": 4.55, "HSE06": 5.08}, {"member": "cell 5, site 132, O 82 (InGaZn2)", "r²SCAN": 4.67, "LAK": 4.37, "HSE06": 4.89}, {"member": "cell 6, site 124, O 99 (InGaZn2)", "r²SCAN": 1.83, "LAK": 1.78, "HSE06": 1.88}, {"member": "cell 6, site 73, O 97 (GaZn2)", "r²SCAN": 4.89, "LAK": 4.55, "HSE06": 5.03}, {"note": "Its form is shallow in r²SCAN, and may ionise in a larger cell.", "r²SCAN": 2.22, "LAK": 2.06, "HSE06": 2.26}, {"member": "cell 7, site 102, O 82 (Zn4)", "r²SCAN": 1.66, "LAK": 1.65, "HSE06": 1.67}, {"r²SCAN": 1.85, "LAK": 1.78, "HSE06": 1.84}, {"member": "cell 7, site 73, O 135 (GaZn3)", "r²SCAN": 1.64, "LAK": 1.54, "HSE06": 1.75}, {"member": "cell 7, site 91, O 111 (GaZn3)", "r²SCAN": 1.47, "LAK": 1.33, "HSE06": 1.54}, {"r²SCAN": 4.52, "LAK": 4.26, "HSE06": 4.7}, {"note": "Its form leaves a lasting rearrangement of the film.", "r²SCAN": 4.1, "LAK": 3.83, "HSE06": 4.24}, {"member": "cell 8, site 132, O 97 (InGaZn2)", "r²SCAN": 2.13, "LAK": 2.04}, {"member": "cell 8, site 78, O 83 (GaZn3)", "r²SCAN": 3.22, "LAK": 3.01, "HSE06": 3.37}]}, {"quantity": "the size of ¹⁷O's C_Q at the most changed O within 4 Å at charge +2, in MHz", "methods_and_checks": ["Plane-wave PAW DFT in VASP 6.6.1, with the potentials In_d, Ga_d_GW, Zn, O and H, at 450 eV, in a periodic amorphous cell of about 72 metal atoms, made self-consistent at the one k-point (¼, ¼, ¼). Each run begins with a rough one in PBEsol, which in a charged cell gives a BRMIX warning, as it starts from neutral atoms. Every run is a single point at a structure that r²SCAN relaxed in our DFT code, in a cell that a learned potential had quenched. A defect's structure is a minimum from a search about one site. It needn't be the lowest there, nor its charge the stable one. Its O are matched to the perfect film's by the least movement, which also names any vacant site, and a distance from the defect is from the nearest of that site and its H. r²SCAN and LAK are meta-GGAs, and HSE06 is a screened hybrid. A quadrupole coupling, as NMR sees it, is C_Q = eQV_zz/h, where V_zz is the largest principal value in size of the electric field gradient at the nucleus, with the atoms at rest and no spin. η is that tensor's asymmetry, from 0 to 1, and near 1 the sign of C_Q means little. Q is 2.85783 for ²H, −25.58 for ¹⁷O, 772 for ¹¹⁵In, 107 for ⁷¹Ga and 122 for ⁶⁷Zn, in mb (Pyykkö, Mol. Phys. 116, 1328, 2018), the last good to 8%. The cores are frozen, so their polarisation is left out. The atoms described are any H, any hydroxyl's O, the nearest metal to any H on metal and, where electrons are trapped, the nearby metal or pair of metals whose spheres gain most s electrons in r²SCAN. Beside an H, those must also match the metals that hold the electrons in our DFT code. If that leaves no O or no metal, the most changed one is added, which is that within 4 Å whose 1s level the defect moves most, up or down. Against PySCF's r²SCAN with all electrons in 11 small molecules, the gradients at In, Ga and Zn were on average 10 to 12% too small with the usual potentials, and 2 to 4% with semicore ones, which free the next s and p shells. With either they were about 4% too small at O, and 3% too large at H. In four cells of amorphous InGaZnO₄, semicore potentials raised In's by 10%, Ga's by 9% and Zn's by 4%. No value here is corrected for that. In five defects' cells with the usual potentials, a cutoff of 600 eV or four k-points moved an element's in r²SCAN by under 1% on average. No larger cell was tried, and no second code has repeated a film. Against seven measured couplings of Zn, Ga and O in crystalline oxides and hydroxides, r²SCAN's median miss was 20%, which misses our bar of 15%, LAK's 20% and HSE06's 18%. r²SCAN's were 20 to 26% too small at three Ga, 43% at the one Zn, and up to 17% too large at three O. With semicore potentials, which we tried afterwards, its median miss was 18%. We found none at In or H, or in a film."], "members": [{"member": "cell 1, site 138, O 86 (InGaZn)", "note": "Its form lies over another that a wider search found at its site.", "r²SCAN": 4.38, "LAK": 4.1, "HSE06": 4.56}, {"member": "cell 1, site 138, from a later search, O 79 (Zn4)", "note": "Its form leaves a lasting rearrangement of the film.", "r²SCAN": 3.64, "LAK": 3.44, "HSE06": 3.76}, {"member": "cell 1, site 139, O 87 (Ga2Zn)", "r²SCAN": 4.0, "LAK": 3.75, "HSE06": 4.17}, {"member": "cell 1, site 88, O 132 (InZn2)", "note": "Its form leaves a lasting rearrangement of the film.", "r²SCAN": 5.57, "LAK": 5.03, "HSE06": 5.85}, {"member": "cell 1, site 99, O 96 (GaZn3)", "r²SCAN": 2.75, "LAK": 2.7, "HSE06": 2.8}, {"member": "cell 2, site 124, O 122 (GaZn2)", "note": "Its form leaves a lasting rearrangement of the film. Its form lies over another that a wider search found at its site.", "r²SCAN": 4.3, "LAK": 3.97, "HSE06": 4.47}, {"member": "cell 2, site 124, from a later search, O 130 (InZn3)", "note": "Its form lies over another that a wider search found at its site.", "r²SCAN": 1.87, "LAK": 1.82, "HSE06": 1.91}, {"member": "cell 2, site 127, O 119 (Ga2Zn)", "r²SCAN": 5.44, "LAK": 5.14, "HSE06": 5.63}, {"note": "Its form leaves a lasting rearrangement of the film. Its form relaxes to another structure in HSE06."}, {"member": "cell 2, site 80, O 84 (InGaZn)", "r²SCAN": 6.26, "LAK": 5.88, "HSE06": 6.48}, {"note": "Its form leaves a lasting rearrangement of the film.", "r²SCAN": 1.52, "LAK": 1.48, "HSE06": 1.57}, {"r²SCAN": 2.92, "LAK": 2.73, "HSE06": 3.01}, {"member": "cell 3, site 127, O 139 (InGaZn2)", "LAK": 2.26, "HSE06": 2.32}, {"member": "cell 3, site 132, O 122 (Ga2Zn)", "note": "Its form leaves a lasting rearrangement of the film.", "r²SCAN": 5.29, "LAK": 4.87, "HSE06": 5.51}, {"member": "cell 4, site 107, O 84 (InGaZn)", "note": "Its form leaves a lasting rearrangement of the film.", "r²SCAN": 4.39, "LAK": 4.0, "HSE06": 4.64}, {"member": "cell 4, site 108, O 73 (GaZn2)", "note": "Its form lies over another that a wider search found at its site.", "r²SCAN": 3.43, "LAK": 3.25, "HSE06": 3.53}, {"member": "cell 4, site 108, from a later search, O 103 (Zn4)", "r²SCAN": 2.04, "LAK": 1.9, "HSE06": 2.06}, {"member": "cell 4, site 70, O 78 (Zn3)", "note": "Its form lies over another that a wider search found at its site.", "r²SCAN": 4.61, "LAK": 4.39, "HSE06": 4.76}, {"member": "cell 4, site 70, from a later search, O 148 (GaZn3)", "note": "Its form leaves a lasting rearrangement of the film.", "r²SCAN": 2.75, "LAK": 2.61}, {"member": "cell 4, site 91, O 111 (InGaZn2)", "note": "Its form leaves a lasting rearrangement of the film.", "r²SCAN": 3.28, "LAK": 3.1, "HSE06": 3.47}, {"note": "Its form leaves a lasting rearrangement of the film. Its form lies over another that a wider search found at its site."}, {"note": "Its form lies over another that a wider search found at its site."}, {"note": "Its form leaves a lasting rearrangement of the film.", "r²SCAN": 2.93, "LAK": 2.89, "HSE06": 3.0}, {"member": "cell 5, site 132, O 82 (InGaZn2)", "r²SCAN": 3.35, "LAK": 3.23, "HSE06": 3.47}, {"note": "Its form leaves a lasting rearrangement of the film. Its form lies over another that a wider search found at its site.", "r²SCAN": 3.67, "LAK": 3.46, "HSE06": 3.86}, {"note": "Its form leaves a lasting rearrangement of the film.", "r²SCAN": 4.54, "LAK": 4.29, "HSE06": 4.74}, {"member": "cell 6, site 124, O 121 (GaZn2)", "note": "Its form leaves a lasting rearrangement of the film.", "r²SCAN": 5.33, "LAK": 5.04, "HSE06": 5.47}, {"member": "cell 6, site 73, O 97 (Ga2Zn2)", "note": "Its form leaves a lasting rearrangement of the film.", "r²SCAN": 3.36, "LAK": 3.23, "HSE06": 3.47}, {"member": "cell 6, site 96, O 93 (In2Zn)", "note": "Its form leaves a lasting rearrangement of the film.", "r²SCAN": 5.04, "LAK": 4.65, "HSE06": 5.31}, {"member": "cell 7, site 102, O 82 (Zn4)", "note": "Its form lies over another that a wider search found at its site.", "r²SCAN": 1.82, "LAK": 1.84, "HSE06": 1.8}, {"note": "Its form lies over another that a wider search found at its site."}, {"member": "cell 7, site 73, O 138 (GaZn3)", "note": "Its form leaves a lasting rearrangement of the film.", "r²SCAN": 3.38, "LAK": 3.19, "HSE06": 3.46}, {"member": "cell 7, site 91, O 145 (GaZn3)", "r²SCAN": 1.81, "LAK": 1.82, "HSE06": 1.86}, {"note": "Its form leaves a lasting rearrangement of the film.", "r²SCAN": 4.46, "LAK": 4.32, "HSE06": 4.62}, {"note": "Its form leaves a lasting rearrangement of the film.", "r²SCAN": 2.33, "LAK": 2.14, "HSE06": 2.49}, {"member": "cell 8, site 132, O 97 (InGaZn2)", "note": "Its form leaves a lasting rearrangement of the film.", "r²SCAN": 1.76, "LAK": 1.75, "HSE06": 1.81}, {"member": "cell 8, site 78, O 87 (Ga2Zn2)", "r²SCAN": 2.4, "LAK": 2.31, "HSE06": 2.51}]}, {"quantity": "the size of ⁶⁷Zn's C_Q at the most changed metal within 4 Å at charge +2, in MHz", "methods_and_checks": ["Plane-wave PAW DFT in VASP 6.6.1, with the potentials In_d, Ga_d_GW, Zn, O and H, at 450 eV, in a periodic amorphous cell of about 72 metal atoms, made self-consistent at the one k-point (¼, ¼, ¼). Each run begins with a rough one in PBEsol, which in a charged cell gives a BRMIX warning, as it starts from neutral atoms. Every run is a single point at a structure that r²SCAN relaxed in our DFT code, in a cell that a learned potential had quenched. A defect's structure is a minimum from a search about one site. It needn't be the lowest there, nor its charge the stable one. Its O are matched to the perfect film's by the least movement, which also names any vacant site, and a distance from the defect is from the nearest of that site and its H. r²SCAN and LAK are meta-GGAs, and HSE06 is a screened hybrid. A quadrupole coupling, as NMR sees it, is C_Q = eQV_zz/h, where V_zz is the largest principal value in size of the electric field gradient at the nucleus, with the atoms at rest and no spin. η is that tensor's asymmetry, from 0 to 1, and near 1 the sign of C_Q means little. Q is 2.85783 for ²H, −25.58 for ¹⁷O, 772 for ¹¹⁵In, 107 for ⁷¹Ga and 122 for ⁶⁷Zn, in mb (Pyykkö, Mol. Phys. 116, 1328, 2018), the last good to 8%. The cores are frozen, so their polarisation is left out. The atoms described are any H, any hydroxyl's O, the nearest metal to any H on metal and, where electrons are trapped, the nearby metal or pair of metals whose spheres gain most s electrons in r²SCAN. Beside an H, those must also match the metals that hold the electrons in our DFT code. If that leaves no O or no metal, the most changed one is added, which is that within 4 Å whose 1s level the defect moves most, up or down. Against PySCF's r²SCAN with all electrons in 11 small molecules, the gradients at In, Ga and Zn were on average 10 to 12% too small with the usual potentials, and 2 to 4% with semicore ones, which free the next s and p shells. With either they were about 4% too small at O, and 3% too large at H. In four cells of amorphous InGaZnO₄, semicore potentials raised In's by 10%, Ga's by 9% and Zn's by 4%. No value here is corrected for that. In five defects' cells with the usual potentials, a cutoff of 600 eV or four k-points moved an element's in r²SCAN by under 1% on average. No larger cell was tried, and no second code has repeated a film. Against seven measured couplings of Zn, Ga and O in crystalline oxides and hydroxides, r²SCAN's median miss was 20%, which misses our bar of 15%, LAK's 20% and HSE06's 18%. r²SCAN's were 20 to 26% too small at three Ga, 43% at the one Zn, and up to 17% too large at three O. With semicore potentials, which we tried afterwards, its median miss was 18%. We found none at In or H, or in a film."], "members": [{"member": "cell 1, site 138, from a later search, Zn 34 (3 O)", "note": "Its form leaves a lasting rearrangement of the film.", "r²SCAN": 55.0, "LAK": 56.0, "HSE06": 55.7}, {"member": "cell 1, site 139, Zn 51 (3 O)", "r²SCAN": 47.8, "LAK": 48.3, "HSE06": 48.9}, {"member": "cell 1, site 88, Zn 47 (4 O)", "note": "Its form leaves a lasting rearrangement of the film.", "r²SCAN": 32.4, "LAK": 32.7, "HSE06": 33.6}, {"member": "cell 1, site 99, Zn 55 (3 O)", "r²SCAN": 51.8, "LAK": 52.3}, {"member": "cell 2, site 124, Zn 51 (4 O)", "note": "Its form leaves a lasting rearrangement of the film. Its form lies over another that a wider search found at its site.", "r²SCAN": 24.5, "LAK": 24.8, "HSE06": 25.2}, {"member": "cell 2, site 124, from a later search, Zn 49 (4 O)", "note": "Its form lies over another that a wider search found at its site.", "r²SCAN": 28.3, "LAK": 28.5, "HSE06": 29.5}, {"member": "cell 2, site 127, Zn 43 (3 O)", "r²SCAN": 47.4, "LAK": 48.3, "HSE06": 48.2}, {"note": "Its form leaves a lasting rearrangement of the film. Its form relaxes to another structure in HSE06."}, {"member": "cell 2, site 80, Zn 43 (3 O)", "r²SCAN": 55.1, "LAK": 56.1, "HSE06": 55.5}, {"note": "Its form leaves a lasting rearrangement of the film.", "r²SCAN": 58.7, "LAK": 59.6, "HSE06": 59.2}, {"r²SCAN": 57.6, "LAK": 58.3, "HSE06": 58.4}, {"member": "cell 4, site 107, Zn 34 (3 O)", "note": "Its form leaves a lasting rearrangement of the film.", "r²SCAN": 48.1, "LAK": 48.9, "HSE06": 48.9}, {"member": "cell 4, site 108, Zn 37 (3 O)", "note": "Its form lies over another that a wider search found at its site.", "r²SCAN": 57.7, "LAK": 58.6, "HSE06": 58.2}, {"member": "cell 4, site 108, from a later search, Zn 29 (3 O)", "r²SCAN": 56.2, "LAK": 57.1, "HSE06": 56.6}, {"note": "Its form lies over another that a wider search found at its site."}, {"note": "Its form leaves a lasting rearrangement of the film. Its form lies over another that a wider search found at its site.", "r²SCAN": 54.4, "LAK": 55.2, "HSE06": 55.2}, {"note": "Its form leaves a lasting rearrangement of the film.", "r²SCAN": 47.4, "LAK": 48.1, "HSE06": 47.9}, {"member": "cell 6, site 73, Zn 42 (4 O)", "note": "Its form leaves a lasting rearrangement of the film.", "r²SCAN": 14.0, "LAK": 14.4, "HSE06": 14.2}, {"member": "cell 7, site 102, Zn 49 (4 O)", "note": "Its form lies over another that a wider search found at its site.", "r²SCAN": 36.9, "LAK": 37.6, "HSE06": 37.5}, {"note": "Its form lies over another that a wider search found at its site."}, {"member": "cell 7, site 73, Zn 38 (3 O)", "note": "Its form leaves a lasting rearrangement of the film.", "r²SCAN": 52.3, "LAK": 52.8}, {"member": "cell 7, site 91, Zn 67 (3 O)", "r²SCAN": 58.4, "LAK": 59.2, "HSE06": 59.0}, {"member": "cell 8, site 103, Zn 40 (3 O)", "note": "Its form leaves a lasting rearrangement of the film.", "LAK": 57.9, "HSE06": 57.3}, {"member": "cell 8, site 132, Zn 39 (3 O)", "note": "Its form leaves a lasting rearrangement of the film.", "r²SCAN": 48.8, "LAK": 49.5, "HSE06": 50.0}]}, {"quantity": "the size of ¹¹⁵In's C_Q at a metal with a share of the trapped electrons at charge 0, in MHz", "methods_and_checks": ["Plane-wave PAW DFT in VASP 6.6.1, with the potentials In_d, Ga_d_GW, Zn, O and H, at 450 eV, in a periodic amorphous cell of about 72 metal atoms, made self-consistent at the one k-point (¼, ¼, ¼). Each run begins with a rough one in PBEsol, which in a charged cell gives a BRMIX warning, as it starts from neutral atoms. Every run is a single point at a structure that r²SCAN relaxed in our DFT code, in a cell that a learned potential had quenched. A defect's structure is a minimum from a search about one site. It needn't be the lowest there, nor its charge the stable one. Its O are matched to the perfect film's by the least movement, which also names any vacant site, and a distance from the defect is from the nearest of that site and its H. r²SCAN and LAK are meta-GGAs, and HSE06 is a screened hybrid. A quadrupole coupling, as NMR sees it, is C_Q = eQV_zz/h, where V_zz is the largest principal value in size of the electric field gradient at the nucleus, with the atoms at rest and no spin. η is that tensor's asymmetry, from 0 to 1, and near 1 the sign of C_Q means little. Q is 2.85783 for ²H, −25.58 for ¹⁷O, 772 for ¹¹⁵In, 107 for ⁷¹Ga and 122 for ⁶⁷Zn, in mb (Pyykkö, Mol. Phys. 116, 1328, 2018), the last good to 8%. The cores are frozen, so their polarisation is left out. The atoms described are any H, any hydroxyl's O, the nearest metal to any H on metal and, where electrons are trapped, the nearby metal or pair of metals whose spheres gain most s electrons in r²SCAN. Beside an H, those must also match the metals that hold the electrons in our DFT code. If that leaves no O or no metal, the most changed one is added, which is that within 4 Å whose 1s level the defect moves most, up or down. Against PySCF's r²SCAN with all electrons in 11 small molecules, the gradients at In, Ga and Zn were on average 10 to 12% too small with the usual potentials, and 2 to 4% with semicore ones, which free the next s and p shells. With either they were about 4% too small at O, and 3% too large at H. In four cells of amorphous InGaZnO₄, semicore potentials raised In's by 10%, Ga's by 9% and Zn's by 4%. No value here is corrected for that. In five defects' cells with the usual potentials, a cutoff of 600 eV or four k-points moved an element's in r²SCAN by under 1% on average. No larger cell was tried, and no second code has repeated a film. Against seven measured couplings of Zn, Ga and O in crystalline oxides and hydroxides, r²SCAN's median miss was 20%, which misses our bar of 15%, LAK's 20% and HSE06's 18%. r²SCAN's were 20 to 26% too small at three Ga, 43% at the one Zn, and up to 17% too large at three O. With semicore potentials, which we tried afterwards, its median miss was 18%. We found none at In or H, or in a film."], "members": [{"member": "cell 1, site 139, In 2 (4 O)", "r²SCAN": 232.0, "LAK": 239.0, "HSE06": 250.0}, {"member": "cell 3, site 127, In 2 (5 O)", "r²SCAN": 314.0, "LAK": 322.0, "HSE06": 334.0}, {"member": "cell 4, site 91, In 3 (4 O)", "note": "Its form is shallow in r²SCAN, and may ionise in a larger cell.", "r²SCAN": 334.0, "LAK": 344.0, "HSE06": 361.0}, {"member": "cell 6, site 96, In 6 (4 O)", "note": "Its form is shallow in r²SCAN, and may ionise in a larger cell.", "r²SCAN": 182.0, "LAK": 185.0, "HSE06": 194.0}, {"r²SCAN": 274.0, "LAK": 288.0, "HSE06": 296.0}], "agreement": {"margin": 2.0, "all methods": {"on_each_member's_sign": {"agree": 5, "disagree": 0}, "on_each_pair's_order": {"agree": 10, "disagree": 0}}, "LAK against r²SCAN": {"on_each_member's_sign": {"agree": 5, "disagree": 0}, "on_each_pair's_order": {"agree": 10, "disagree": 0}, "mean_difference": 8.4, "mean_absolute_difference_as_percent_of_the_mean_size": 3.1, "mean_absolute_difference_in_changes_between_members_as_percent_of_their_mean_size": 6.5}, "HSE06 against r²SCAN": {"on_each_member's_sign": {"agree": 5, "disagree": 0}, "on_each_pair's_order": {"agree": 10, "disagree": 0}, "mean_difference": 19.8, "mean_absolute_difference_as_percent_of_the_mean_size": 7.4, "mean_absolute_difference_in_changes_between_members_as_percent_of_their_mean_size": 8.8}}}, {"quantity": "the size of ⁶⁷Zn's C_Q at a metal with a share of the trapped electrons at charge 0, in MHz", "methods_and_checks": ["Plane-wave PAW DFT in VASP 6.6.1, with the potentials In_d, Ga_d_GW, Zn, O and H, at 450 eV, in a periodic amorphous cell of about 72 metal atoms, made self-consistent at the one k-point (¼, ¼, ¼). Each run begins with a rough one in PBEsol, which in a charged cell gives a BRMIX warning, as it starts from neutral atoms. Every run is a single point at a structure that r²SCAN relaxed in our DFT code, in a cell that a learned potential had quenched. A defect's structure is a minimum from a search about one site. It needn't be the lowest there, nor its charge the stable one. Its O are matched to the perfect film's by the least movement, which also names any vacant site, and a distance from the defect is from the nearest of that site and its H. r²SCAN and LAK are meta-GGAs, and HSE06 is a screened hybrid. A quadrupole coupling, as NMR sees it, is C_Q = eQV_zz/h, where V_zz is the largest principal value in size of the electric field gradient at the nucleus, with the atoms at rest and no spin. η is that tensor's asymmetry, from 0 to 1, and near 1 the sign of C_Q means little. Q is 2.85783 for ²H, −25.58 for ¹⁷O, 772 for ¹¹⁵In, 107 for ⁷¹Ga and 122 for ⁶⁷Zn, in mb (Pyykkö, Mol. Phys. 116, 1328, 2018), the last good to 8%. The cores are frozen, so their polarisation is left out. The atoms described are any H, any hydroxyl's O, the nearest metal to any H on metal and, where electrons are trapped, the nearby metal or pair of metals whose spheres gain most s electrons in r²SCAN. Beside an H, those must also match the metals that hold the electrons in our DFT code. If that leaves no O or no metal, the most changed one is added, which is that within 4 Å whose 1s level the defect moves most, up or down. Against PySCF's r²SCAN with all electrons in 11 small molecules, the gradients at In, Ga and Zn were on average 10 to 12% too small with the usual potentials, and 2 to 4% with semicore ones, which free the next s and p shells. With either they were about 4% too small at O, and 3% too large at H. In four cells of amorphous InGaZnO₄, semicore potentials raised In's by 10%, Ga's by 9% and Zn's by 4%. No value here is corrected for that. In five defects' cells with the usual potentials, a cutoff of 600 eV or four k-points moved an element's in r²SCAN by under 1% on average. No larger cell was tried, and no second code has repeated a film. Against seven measured couplings of Zn, Ga and O in crystalline oxides and hydroxides, r²SCAN's median miss was 20%, which misses our bar of 15%, LAK's 20% and HSE06's 18%. r²SCAN's were 20 to 26% too small at three Ga, 43% at the one Zn, and up to 17% too large at three O. With semicore potentials, which we tried afterwards, its median miss was 18%. We found none at In or H, or in a film."], "members": [{"member": "cell 1, site 99, Zn 52 (3 O)", "r²SCAN": 15.2, "LAK": 15.1, "HSE06": 14.9}, {"r²SCAN": 27.5, "LAK": 28.6, "HSE06": 29.0}, {"r²SCAN": 21.1, "LAK": 22.1, "HSE06": 22.3}, {"r²SCAN": 14.4, "LAK": 14.6, "HSE06": 14.9}, {"member": "cell 3, site 127, Zn 65 (3 O)", "LAK": 13.2, "HSE06": 13.5}, {"member": "cell 4, site 107, Zn 34 (3 O)", "note": "Its form leaves a lasting rearrangement of the film.", "r²SCAN": 22.4, "LAK": 23.3, "HSE06": 23.5}, {"member": "cell 4, site 107, Zn 48 (3 O)", "note": "Its form leaves a lasting rearrangement of the film.", "r²SCAN": 15.3, "LAK": 16.2, "HSE06": 16.8}, {"member": "cell 4, site 70, Zn 61 (3 O)", "note": "Its form leaves a lasting rearrangement of the film.", "r²SCAN": 22.9, "LAK": 23.6, "HSE06": 24.7}, {"note": "Its form is shallow in r²SCAN, and may ionise in a larger cell.", "r²SCAN": 30.7, "LAK": 31.3, "HSE06": 31.5}, {"note": "Its form is shallow in r²SCAN, and may ionise in a larger cell.", "r²SCAN": 17.4, "LAK": 17.3, "HSE06": 16.6}, {"r²SCAN": 23.7, "HSE06": 24.5}, {"member": "cell 5, site 132, Zn 48 (3 O)", "r²SCAN": 21.1, "LAK": 21.9, "HSE06": 22.0}, {"member": "cell 5, site 132, Zn 63 (3 O)", "r²SCAN": 18.6, "LAK": 19.8, "HSE06": 20.1}, {"member": "cell 6, site 124, Zn 31 (3 O)", "r²SCAN": 21.7, "LAK": 23.0, "HSE06": 23.2}, {"member": "cell 7, site 102, Zn 49 (2 O)", "r²SCAN": 50.0, "LAK": 50.8, "HSE06": 51.1}, {"member": "cell 7, site 73, Zn 38 (3 O)", "r²SCAN": 21.5, "LAK": 22.2, "HSE06": 22.3}, {"member": "cell 7, site 73, Zn 66 (3 O)", "r²SCAN": 18.9, "LAK": 19.4, "HSE06": 19.7}, {"member": "cell 7, site 91, Zn 63 (3 O)", "r²SCAN": 20.0, "LAK": 20.5, "HSE06": 20.6}, {"note": "Its form leaves a lasting rearrangement of the film.", "r²SCAN": 12.3, "HSE06": 13.0}, {"member": "cell 8, site 132, Zn 29 (3 O)", "r²SCAN": 17.2, "LAK": 18.1, "HSE06": 18.3}, {"member": "cell 8, site 78, Zn 58 (3 O)", "r²SCAN": 8.9, "LAK": 9.3, "HSE06": 9.9}]}, {"quantity": "the size of ⁷¹Ga's C_Q at a metal that gains s electrons but holds little of the trapped ones at charge 0, in MHz", "methods_and_checks": ["Plane-wave PAW DFT in VASP 6.6.1, with the potentials In_d, Ga_d_GW, Zn, O and H, at 450 eV, in a periodic amorphous cell of about 72 metal atoms, made self-consistent at the one k-point (¼, ¼, ¼). Each run begins with a rough one in PBEsol, which in a charged cell gives a BRMIX warning, as it starts from neutral atoms. Every run is a single point at a structure that r²SCAN relaxed in our DFT code, in a cell that a learned potential had quenched. A defect's structure is a minimum from a search about one site. It needn't be the lowest there, nor its charge the stable one. Its O are matched to the perfect film's by the least movement, which also names any vacant site, and a distance from the defect is from the nearest of that site and its H. r²SCAN and LAK are meta-GGAs, and HSE06 is a screened hybrid. A quadrupole coupling, as NMR sees it, is C_Q = eQV_zz/h, where V_zz is the largest principal value in size of the electric field gradient at the nucleus, with the atoms at rest and no spin. η is that tensor's asymmetry, from 0 to 1, and near 1 the sign of C_Q means little. Q is 2.85783 for ²H, −25.58 for ¹⁷O, 772 for ¹¹⁵In, 107 for ⁷¹Ga and 122 for ⁶⁷Zn, in mb (Pyykkö, Mol. Phys. 116, 1328, 2018), the last good to 8%. The cores are frozen, so their polarisation is left out. The atoms described are any H, any hydroxyl's O, the nearest metal to any H on metal and, where electrons are trapped, the nearby metal or pair of metals whose spheres gain most s electrons in r²SCAN. Beside an H, those must also match the metals that hold the electrons in our DFT code. If that leaves no O or no metal, the most changed one is added, which is that within 4 Å whose 1s level the defect moves most, up or down. Against PySCF's r²SCAN with all electrons in 11 small molecules, the gradients at In, Ga and Zn were on average 10 to 12% too small with the usual potentials, and 2 to 4% with semicore ones, which free the next s and p shells. With either they were about 4% too small at O, and 3% too large at H. In four cells of amorphous InGaZnO₄, semicore potentials raised In's by 10%, Ga's by 9% and Zn's by 4%. No value here is corrected for that. In five defects' cells with the usual potentials, a cutoff of 600 eV or four k-points moved an element's in r²SCAN by under 1% on average. No larger cell was tried, and no second code has repeated a film. Against seven measured couplings of Zn, Ga and O in crystalline oxides and hydroxides, r²SCAN's median miss was 20%, which misses our bar of 15%, LAK's 20% and HSE06's 18%. r²SCAN's were 20 to 26% too small at three Ga, 43% at the one Zn, and up to 17% too large at three O. With semicore potentials, which we tried afterwards, its median miss was 18%. We found none at In or H, or in a film."], "members": [{"r²SCAN": 55.9, "LAK": 56.4, "HSE06": 58.2}, {"member": "cell 4, site 91, Ga 26 (4 O)", "note": "Its form is shallow in r²SCAN, and may ionise in a larger cell.", "r²SCAN": 31.7, "LAK": 31.8, "HSE06": 32.8}], "agreement": {"margin": 0.2, "all methods": {"on_each_member's_sign": {"agree": 2, "disagree": 0}, "on_each_pair's_order": {"agree": 1, "disagree": 0}}, "LAK against r²SCAN": {"on_each_member's_sign": {"agree": 2, "disagree": 0}, "on_each_pair's_order": {"agree": 1, "disagree": 0}, "mean_difference": 0.3, "mean_absolute_difference_as_percent_of_the_mean_size": 0.7, "mean_absolute_difference_in_changes_between_members_as_percent_of_their_mean_size": 1.7}, "HSE06 against r²SCAN": {"on_each_member's_sign": {"agree": 2, "disagree": 0}, "on_each_pair's_order": {"agree": 1, "disagree": 0}, "mean_difference": 1.7, "mean_absolute_difference_as_percent_of_the_mean_size": 3.9, "mean_absolute_difference_in_changes_between_members_as_percent_of_their_mean_size": 5.0}}}, {"quantity": "the size of ¹¹⁵In's C_Q at the most changed metal within 4 Å at charge +2, in MHz", "methods_and_checks": ["Plane-wave PAW DFT in VASP 6.6.1, with the potentials In_d, Ga_d_GW, Zn, O and H, at 450 eV, in a periodic amorphous cell of about 72 metal atoms, made self-consistent at the one k-point (¼, ¼, ¼). Each run begins with a rough one in PBEsol, which in a charged cell gives a BRMIX warning, as it starts from neutral atoms. Every run is a single point at a structure that r²SCAN relaxed in our DFT code, in a cell that a learned potential had quenched. A defect's structure is a minimum from a search about one site. It needn't be the lowest there, nor its charge the stable one. Its O are matched to the perfect film's by the least movement, which also names any vacant site, and a distance from the defect is from the nearest of that site and its H. r²SCAN and LAK are meta-GGAs, and HSE06 is a screened hybrid. A quadrupole coupling, as NMR sees it, is C_Q = eQV_zz/h, where V_zz is the largest principal value in size of the electric field gradient at the nucleus, with the atoms at rest and no spin. η is that tensor's asymmetry, from 0 to 1, and near 1 the sign of C_Q means little. Q is 2.85783 for ²H, −25.58 for ¹⁷O, 772 for ¹¹⁵In, 107 for ⁷¹Ga and 122 for ⁶⁷Zn, in mb (Pyykkö, Mol. Phys. 116, 1328, 2018), the last good to 8%. The cores are frozen, so their polarisation is left out. The atoms described are any H, any hydroxyl's O, the nearest metal to any H on metal and, where electrons are trapped, the nearby metal or pair of metals whose spheres gain most s electrons in r²SCAN. Beside an H, those must also match the metals that hold the electrons in our DFT code. If that leaves no O or no metal, the most changed one is added, which is that within 4 Å whose 1s level the defect moves most, up or down. Against PySCF's r²SCAN with all electrons in 11 small molecules, the gradients at In, Ga and Zn were on average 10 to 12% too small with the usual potentials, and 2 to 4% with semicore ones, which free the next s and p shells. With either they were about 4% too small at O, and 3% too large at H. In four cells of amorphous InGaZnO₄, semicore potentials raised In's by 10%, Ga's by 9% and Zn's by 4%. No value here is corrected for that. In five defects' cells with the usual potentials, a cutoff of 600 eV or four k-points moved an element's in r²SCAN by under 1% on average. No larger cell was tried, and no second code has repeated a film. Against seven measured couplings of Zn, Ga and O in crystalline oxides and hydroxides, r²SCAN's median miss was 20%, which misses our bar of 15%, LAK's 20% and HSE06's 18%. r²SCAN's were 20 to 26% too small at three Ga, 43% at the one Zn, and up to 17% too large at three O. With semicore potentials, which we tried afterwards, its median miss was 18%. We found none at In or H, or in a film."], "members": [{"member": "cell 3, site 127, In 2 (5 O)", "r²SCAN": 284.0, "LAK": 277.0, "HSE06": 303.0}, {"member": "cell 3, site 132, In 5 (5 O)", "note": "Its form leaves a lasting rearrangement of the film.", "r²SCAN": 125.0, "LAK": 122.0, "HSE06": 134.0}, {"member": "cell 4, site 91, In 4 (5 O)", "note": "Its form leaves a lasting rearrangement of the film.", "r²SCAN": 246.0, "LAK": 242.0, "HSE06": 260.0}, {"member": "cell 5, site 132, In 6 (5 O)", "r²SCAN": 310.0, "LAK": 308.0, "HSE06": 330.0}, {"member": "cell 6, site 96, In 6 (4 O)", "note": "Its form leaves a lasting rearrangement of the film.", "r²SCAN": 235.0, "LAK": 233.0, "HSE06": 251.0}, {"note": "Its form leaves a lasting rearrangement of the film.", "r²SCAN": 272.0, "LAK": 269.0, "HSE06": 289.0}], "agreement": {"margin": 2.0, "all methods": {"on_each_member's_sign": {"agree": 6, "disagree": 0}, "on_each_pair's_order": {"agree": 15, "disagree": 0}}, "LAK against r²SCAN": {"on_each_member's_sign": {"agree": 6, "disagree": 0}, "on_each_pair's_order": {"agree": 15, "disagree": 0}, "mean_difference": -3.5, "mean_absolute_difference_as_percent_of_the_mean_size": 1.4, "mean_absolute_difference_in_changes_between_members_as_percent_of_their_mean_size": 2.8}, "HSE06 against r²SCAN": {"on_each_member's_sign": {"agree": 6, "disagree": 0}, "on_each_pair's_order": {"agree": 15, "disagree": 0}, "mean_difference": 15.8, "mean_absolute_difference_as_percent_of_the_mean_size": 6.5, "mean_absolute_difference_in_changes_between_members_as_percent_of_their_mean_size": 6.5}}}]}